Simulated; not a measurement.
{"formula": "Pt3Si", "space_group": "P4/mbm", "property": "plasma frequency and Fermi velocity", "method": {"name": "r²SCAN", "program": "The DFT code and BoltzTraP2 26.3.1", "known_error": "In our tests on 28 metals, its plasma frequencies missed the measured ones by 13% in the median and were mostly too high, most of all in the magnets Fe and FeSn, at 1.7 and 2.6 times the measured."}, "notes": ["BoltzTraP2 interpolated the bands from 2795 irreducible k-points. The sums over the Fermi surface are at 300 K, without spin–orbit coupling. The plasma frequency is Drude's, unscreened. All electrons are taken to have one mean free path λ, which isn't calculated. Correlations that make electrons heavier are left out.", "The remaining notes are on the crystal's structure and ground state.", "A real form can lie above another if it is made at high pressure or temperature. DFT can also misrank two forms, as r²SCAN puts rutile above anatase, and hcp Co above bcc."], "caution": "The crystal's structure or ground state is in some doubt; see the notes after the results.", "structure": {"cell": {"a": 5.465, "c": 3.941}, "sites": [["Pt", "2a", 0, 0, 0], ["Pt", "4h", 0.181, 0.681, 0.5], ["Si", "2d", 0, 0.5, 0]], "relaxed_in": "r²SCAN", "starting_structure": "a calculated one from the Alexandria database"}, "values": {"plasma_frequency_eV": 1.92, "rms_fermi_velocity_1e5_m_per_s": 3.49, "resistivity_times_mean_free_path_1e-16_ohm_m2": 50.1, "lowest_plasma_frequency_eV": 1.83, "highest_plasma_frequency_eV": 1.97, "resistivity_times_mean_free_path_along_best_axis_1e-16_ohm_m2": 48.9, "resistivity_times_mean_free_path_along_worst_axis_1e-16_ohm_m2": 52.6}, "ground_state": {"method": "r²SCAN", "program": "dft", "energy_above_hull_meV_per_atom": 134, "magnetic_order": "none"}, "notes_on_the_results": {"notes": ["The plasma frequency is 1.97 eV in the ab plane and 1.83 along c, with a root mean square of 1.92. On their own k-mesh, these sums have 0.17 states per eV and atom at the Fermi level.", "The resistivity times λ is 48.9 × 10⁻¹⁶ Ω m² in the ab plane and 52.6 along c, with a harmonic mean of 50.1.", "The remaining notes are on the crystal's structure and ground state.", "Another structure of this formula, one from the Materials Project in space group Pnma, lies 63 meV per atom below the crystal."]}, "run_times": {"this_property": ["r²SCAN single point with band energies, 2 runs (8 atoms, 350 k-points): 25 s (bands at 74 k-points) and 29 s (bands at 180 k-points) on 4 vCPUs (Intel Xeon).", "r²SCAN single point with band energies, 9 runs (8 atoms, 350 k-points): from 7 s (bands at 320 k-points) to 27 s (bands at 931 k-points) on 16 vCPUs, summing to 2.2 min.", "BoltzTraP2, band interpolation and Boltzmann transport, 5 runs (8 atoms, 6 bands): from 3 s (74 irreducible k-points) to 51 s (2,795 irreducible k-points) on 4 vCPUs (Intel Xeon), summing to 70 s.", "Together these used 44 vCPU-minutes."]}}